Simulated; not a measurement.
{"formula": "Sr4ZrTi3O12", "space_group": "Pmmm", "property": "Seebeck coefficient against doping and temperature", "of": {"carriers": "electrons"}, "method": {"name": "Boltzmann equation at a constant relaxation time, on r²SCAN's bands with spin–orbit coupling", "program": "The DFT code and BoltzTraP2 26.3.1", "known_error": "In our only tests with gaps over 1 eV in r²SCAN, on three oxides and TiCoSb, whose gaps reach 2.2 eV, it fell short of all 14 measured coefficients, typically by a third. Our checks add no k-points between the lines that a note describes, so a value can occasionally be off by several times what they show, above all where many bands cross near an edge, as in a supercell."}, "notes": ["Each mass is that of one parabolic band with as many electrons and the same conductivity or Seebeck coefficient.", "The values without an axis are for grains of all orientations side by side.", "While one sign of carrier conducts, the coefficient depends on how the relaxation time changes with energy, and not on its length. The second set of values has scattering in proportion to the density of states, which in doped crystals missed measurements by more, nearly always falling short, and sometimes had the wrong sign.", "The highest power factor is sought among the dopings of 10¹⁷ to 10²¹ per cm³ that give the coefficient the carriers' own sign, and leave the Fermi level within 0.5 eV of the gap.", "Doping only moves the Fermi level in the static crystal's bands, which is crude at 10²¹ per cm³. Phonon drag and polarons are left out, and whether the crystal can be so doped or so heated isn't calculated.", "The remaining notes are on the crystal's structure and ground state.", "The gap in r²SCAN is typically 20 to 30% too narrow, by our tests."], "structure": {"cell": {"a": 3.988, "b": 5.601, "c": 11.208}, "sites": [["Sr", "1a", 0, 0, 0], ["Sr", "1c", 0, 0, 0.5], ["Sr", "2r", 0, 0.5, 0.2606], ["Zr", "1f", 0.5, 0.5, 0], ["Ti", "1h", 0.5, 0.5, 0.5], ["Ti", "2s", 0.5, 0, 0.2549], ["O", "1e", 0, 0.5, 0], ["O", "1g", 0, 0.5, 0.5], ["O", "2q", 0, 0, 0.2584], ["O", "4v", 0.5, 0.2395, 0.1314], ["O", "4v", 0.5, 0.2527, 0.3773]], "relaxed_in": "r²SCAN", "starting_structure": "a calculated one from the Materials Project"}, "values": {"net_doping_per_cm3": [1e+18, 1e+19, 1e+20, 1e+21], "seebeck_coefficient_microvolt_per_K": {"300 K": [-609, -411, -222, -79], "600 K": [-705, -506, -311, -133], "900 K": [-753, -555, -357, -168]}, "seebeck_coefficient_with_scattering_by_density_of_states_microvolt_per_K": {"300 K": [-532, -337, -161, -34], "600 K": [-640, -442, -250, -92], "900 K": [-703, -505, -309, -136]}, "seebeck_coefficient_by_axis_microvolt_per_K": {"a": {"300 K": [-609, -412, -225, -87], "600 K": [-714, -516, -320, -145], "900 K": [-764, -566, -369, -179]}, "b": {"300 K": [-610, -412, -222, -73], "600 K": [-700, -502, -306, -127], "900 K": [-749, -550, -353, -165]}, "c": {"300 K": [-606, -409, -219, -73], "600 K": [-695, -497, -301, -120], "900 K": [-737, -539, -342, -149]}}, "conductivity_over_relaxation_time_1e18_per_ohm_m_s": {"300 K": [0.032, 0.32, 3.1, 27], "600 K": [0.028, 0.28, 2.8, 25], "900 K": [0.025, 0.25, 2.4, 22]}, "conductivity_over_relaxation_time_by_axis_1e18_per_ohm_m_s": {"a": {"300 K": [0.039, 0.39, 3.8, 35], "600 K": [0.036, 0.36, 3.6, 34], "900 K": [0.033, 0.33, 3.3, 32]}, "b": {"300 K": [0.029, 0.29, 2.9, 24], "600 K": [0.025, 0.25, 2.5, 22], "900 K": [0.022, 0.22, 2.2, 19]}, "c": {"300 K": [0.027, 0.27, 2.6, 22], "600 K": [0.023, 0.23, 2.2, 19], "900 K": [0.019, 0.19, 1.9, 16]}}, "fermi_level_above_the_conduction_band_bottom_eV": {"300 K": [-0.11, -0.05, 0.02, 0.14], "600 K": [-0.29, -0.17, -0.04, 0.12], "900 K": [-0.49, -0.31, -0.13, 0.09]}, "conductivity_mass_in_electron_masses": {"300 K": [0.89, 0.89, 0.91, 1.0], "600 K": [1.0, 1.0, 1.0, 1.1], "900 K": [1.1, 1.1, 1.2, 1.3]}, "seebeck_mass_in_electron_masses": {"300 K": [2.4, 2.4, 2.5, 2.7], "600 K": [2.6, 2.6, 2.6, 2.6], "900 K": [2.5, 2.5, 2.5, 2.4]}, "highest_power_factor_over_relaxation_time_1e10_W_per_m_K2_s": {"300 K": 19, "600 K": 45, "900 K": 64}, "doping_at_that_power_factor_per_cm3": {"300 K": 4e+20, "600 K": 7e+20, "900 K": 1e+21}, "seebeck_coefficient_at_that_power_factor_microvolt_per_K": {"300 K": -132, "600 K": -155, "900 K": -171}, "gap_of_these_bands_eV": 2.46}, "ground_state": {"method": "r²SCAN", "program": "dft", "energy_above_hull_meV_per_atom": 26, "magnetic_order": "none"}, "notes_on_the_results": {"notes": ["The bands have a gap of 2.46 eV, against a gap of 2.47 eV without spin–orbit coupling.", "Within 0.3 eV of their bottom, the conduction bands have minima at Γ (one valley, shared by 2 bands), at Γ (one valley, 0.04 eV higher), at a point near k = (0, 0.22, 0.5) (2 valleys, 0.12 eV higher) and at the zone-boundary point k = (0, 0.5, 0) (one valley, 0.20 eV higher). Here k is in the reciprocal axes of the conventional cell. Valleys with a barrier of under 15 meV between them count as one. Where two bands cross, the interpolation can make the crossing look like a valley.", "The sums count the calculated bands' states within 1.2 eV of the band edges, with BoltzTraP2's limit on the Fermi function's argument (fd._FD_XMAX) set to 60. For the second set, our script finds the mean squared velocity at each energy in bins of 0.005 meV, on up to eight randomly shifted k-meshes.", "BoltzTraP2 interpolated the bands from 592 k-points that symmetry leaves distinct, and misses further points near the edges by about 1 meV. The crystal's lattice planes lie up to 11.2 Å apart, so each k-point near a band edge was put on a line of 12 across the zone, at right angles to those planes. As a check, the sums were repeated with lines of half as many, and with a Fourier series that is smoother from one line to the next, each time with other random shifts. That changes the given tables of Seebeck coefficients and conductivities by 1% or less, with a coefficient's size taken as at least 86 μV/K and at most 500."]}, "run_times": {"this_property": ["r²SCAN+SOC single point with band energies, 3 runs (20 atoms, 32 k-points): from 26 s (bands at 42 k-points) to 89 s (bands at 207 k-points) on 16 vCPUs (AMD EPYC), summing to 2.4 min.", "r²SCAN+SOC single point with band energies, 2 runs (20 atoms, 32 k-points, bands at 164 k-points): 62 s to 2.2 min each on 16 vCPUs (Intel Xeon).", "BoltzTraP2, band interpolation and Boltzmann transport, 3 runs (20 atoms, 18 bands): from 28 s to 31 s (both of those: 592 irreducible k-points) on 4 vCPUs (AMD EPYC), summing to 88 s.", "BoltzTraP2, band interpolation and search for valleys (20 atoms, 18 bands, 270 irreducible k-points): 3 s on 4 vCPUs (Intel Xeon).", "Together these used 97 vCPU-minutes."]}}